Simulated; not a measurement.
{"formula": "TiMn2", "space_group": "P6_3/mmc", "property": "relaxed structure and ground state", "method": {"name": "r²SCAN+D3", "program": "dft", "in_general": "The crystal is relaxed with density functional theory in a plane-wave PAW code, using r²SCAN+D3, with spin. That is r²SCAN, a meta-GGA functional, with the D3(BJ) correction for dispersion forces. DFT starts from a learned potential's guess (PET-MAD or PET-OMat) where that lies near the starting structure, and from the starting structure too where the guess goes far. A few collinear magnetic orders are tried wherever a moment survives, and the relaxation keeps the starting symmetry unless such an order lowers it. All this is at 0 K, for perfectly ordered crystals, without zero-point energy, spin–orbit coupling or a Hubbard U. D3 adds an attraction between pairs of atoms, whose strength goes by their elements and their numbers of neighbours. It is used with Becke–Johnson damping and without its three-body term. D4 has one, but its pair terms differ too, since they depend on charges and have other fitted numbers. In the binding between layers, chains or molecules, that difference outweighed the triples in about half of 38 crystals that we compared. For some elements the pairs' strength can change abruptly with the number of neighbours, which put steps of up to 75 meV per atom in the energies of their measured crystals as we scaled the cells. Such steps turned up with Cr, Mn, Fe, Co, Ni, Ge, Mo, Tc, Ru, Pd, In, Sn, W, Re, Tl and Pb, though seldom with some of them.", "caveats": ["In our tests, without D3, r²SCAN made most magnetic metals' net moments too large, a few by over half. A weak moment can be several times too large, and even a large one may not be real."]}, "notes": ["In our tests, without D3, r²SCAN made most magnetic metals' net moments too large, a few by over half. A weak moment can be several times too large, and even a large one may not be real.", "The dispersion term of r²SCAN+D3 can change abruptly with an atom's number of neighbours. As we scaled measured crystals' cells, this put steps of up to 75 meV per atom in the energies of some with Mn. We didn't check this crystal or its elements' references for such a step. One could make its cell and energy wrong."], "values": {"volume_Å3_per_atom": 13.83, "density_g_per_cm3": 6.32, "formation_energy_eV_per_atom": -0.145, "band_gap_eV": 0.0, "magnetic_order": "antiferromagnetic", "net_spin_moment_μB_per_formula_unit": 0.0, "largest_atomic_spin_moment_μB": 2.72}, "structure": {"cell": {"a": 4.941, "c": 7.847}, "sites": [["Ti", "4f", "1/3", "2/3", 0.069], ["Mn", "2a", 0, 0, 0], ["Mn", "6h", 0.8277, 0.6554, 0.25]], "relaxed_in": "r²SCAN+D3", "starting_structure": "a measured one from the Crystallography Open Database", "before_relaxation": {"space_group": "P6_3/mmc", "cell": {"a": 4.833, "c": 7.938}, "sites": [["Ti", "4f", "1/3", "2/3", 0.064], ["Mn", "2a", 0, 0, 0], ["Mn", "6h", 0.8279, 0.6558, 0.25]]}}, "measured": ["Measured at an unlisted temperature: a = 4.833 Å and c = 7.938 Å (Portugaliae physica 17, 173, 1986; COD 1523418). The relaxed volume is 3.3% larger. In the measured cell, the relaxed fractional coordinates put every atom within 0.04 Å of its measured place."], "notes_on_the_results": {"notes": ["Relaxed TiMn₂: space group P6_3/mmc, 12 atoms in the primitive cell, 13.83 Å³ per atom, 6.32 g/cm³", "Neighbours: Ti has 4 Ti (1 at 2.84 and 3 at 3.05 Å) and 12 Mn (6 at 2.85, 3 at 2.86 and 3 at 2.90 Å). Mn1 has 6 Mn at 2.45 Å and 6 Ti at 2.90 Å [icosahedron]. Mn2 has 6 Mn (2 at 2.39, 2 at 2.45 and 2 at 2.55 Å) and 6 Ti (4 at 2.85 and 2 at 2.86 Å) [icosahedron].", "Formation energy: −0.145 eV per atom, from ω-Ti (space group P6/mmm; r²SCAN+D3 puts this form 22 meV per atom lower than hcp Ti) and antiferromagnetic δ-Mn (space group Im-3m, not its usual form).", "Magnetism: antiferromagnetic, with no net moment. Spins are opposed in 2/3 of the Mn2–Mn2 pairs at 2.39 Å and in all of the Mn1–Mn2 pairs at 2.45 Å. The moments within atomic spheres, whose radii are about 0.4 of each atom's shortest bond and so grow with it, are Ti ±0.45; Mn1 ±2.66; Mn2 ±2.72 and ±2.67 μB.", "This is the lowest state found from 39 collinear starts. On one structure close to the final one, rougher runs with fewer k-points give the states these energies in meV per Mn, by the share of pairs that are opposed: this order (2/3 of Mn2–Mn2 at 2.39 Å and all of Mn1–Mn2 at 2.45 Å), −41; none of Mn2–Mn2 at 2.39 Å and all of Mn1–Mn2 at 2.45 Å, 0; 2/3 of Mn2–Mn2 at 2.39 Å and 1/3 of Mn1–Mn2 at 2.45 Å, +49. With each relaxed and with the full k-points, this state lies 106 meV per Mn below the state whose large Mn spins are parallel. The list leaves out further states, from +114 up.", "This order strains the crystal by up to 1.6% and shifts atoms by up to 0.08 Å, which is averaged out in the structure above.", "In the relaxed state with parallel spins, an ion's moment is under half of its size here, so that difference isn't a coupling of the spins, and isn't counted as one.", "Band gap (r²SCAN+D3): none, so it is a metal. The density of states at the Fermi level, averaged over about 0.1 eV, is 0.57 per eV per atom."]}, "run_times": {"this_calculation": ["The learned potential PET-OMat, first guess at the structure, which DFT may not use (12 atoms): 8 s on 4 vCPUs (Intel Xeon).", "r²SCAN+D3 single point, 7 runs (12 atoms, spin-polarised): from 18 s (75 k-points) to 4.1 min (240 k-points, light settings) on 4 vCPUs (Intel Xeon), summing to 14 min.", "r²SCAN+D3 single point, 4 runs (spin-polarised, light settings): from 2.5 min (12 atoms, 320 k-points) to 11 min (24 atoms, 160 k-points) on 16 vCPUs, summing to 27 min.", "r²SCAN+D3 relaxation, 12 runs (spin-polarised): from 11 s (12 atoms, 320 k-points, 2 steps) to 2.2 min (12 atoms, 320 k-points, 9 steps) on 16 vCPUs, summing to 8.5 min.", "r²SCAN+D3 single point, 11 runs (12 atoms, light settings): from 10 s (320 k-points) to 87 s (245 k-points, spin-polarised) on 4 vCPUs (Intel Xeon), summing to 5.0 min.", "r²SCAN+D3 single point, 24 runs (spin-polarised): from 7 s (12 atoms, 320 k-points, light settings) to 71 s (12 atoms, 847 k-points) on 16 vCPUs, summing to 10 min.", "r²SCAN+D3 single point with band energies (24 atoms, 280 k-points, bands at 150 k-points, spin-polarised): 69 s on 16 vCPUs (Intel Xeon).", "s-dftd3, D3 dispersion energies at several volumes (12 atoms): 2 s on 4 vCPUs (Intel Xeon).", "Together these used 14 vCPU-hours."]}}